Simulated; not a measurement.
{"formula": "BaCa2Mg", "space_group": "P4mm", "property": "electric field gradients and quadrupole couplings", "method": {"name": "r²SCAN", "program": "dft", "known_error": "In our tests on 74 crystals, 83 quadrupole couplings of various elements lay typically 10% from the measured ones, and within 25% four times in five, though small ones can be far off."}, "notes": ["The gradients are for atoms at rest. Vzz is the tensor's principal value of largest size. A coupling is the size of eQVzz/h, for the isotope's tabulated quadrupole moment Q (Stone, IAEA, INDC(NDS)-0833, 2021). A site's number counts its element's sites in the structure's order."], "caution": "Some of these results are doubtful; see the notes after them.", "structure": {"cell": {"a": 4.251, "c": 9.398}, "sites": [["Ba", "1a", 0, 0, 0], ["Ca", "1a", 0, 0, 0.4225], ["Ca", "1b", 0.5, 0.5, 0.676], ["Mg", "1b", 0.5, 0.5, 0.248]], "relaxed_in": "r²SCAN", "starting_structure": "a calculated one from the Alexandria database"}, "values": {"sites": {"Ba": {"Vzz_1e21_V_per_m2": -3.22, "asymmetry": 0.0, "isotope": "137Ba", "quadrupole_coupling_size_MHz": 18.4, "highest_NQR_line_MHz": 9.2}, "Ca1": {"Vzz_1e21_V_per_m2": 1.39, "asymmetry": 0.0, "isotope": "43Ca", "quadrupole_coupling_size_MHz": 1.37, "highest_NQR_line_MHz": 0.293}, "Ca2": {"Vzz_1e21_V_per_m2": 0.22, "asymmetry": 0.0, "isotope": "43Ca", "quadrupole_coupling_size_MHz": 0.217, "highest_NQR_line_MHz": 0.047}, "Mg": {"Vzz_1e21_V_per_m2": -0.12, "asymmetry": 0.0, "Vzz_axis": "along c", "isotope": "25Mg", "quadrupole_coupling_size_MHz": 0.566, "highest_NQR_line_MHz": 0.17}}}, "ground_state": {"method": "r²SCAN", "program": "dft", "energy_above_hull_meV_per_atom": 31, "magnetic_order": "none"}, "notes_on_the_results": {"notes": ["At Ba, Ca1 and Ca2, a coarser mesh of k-points may change the gradient by up to a quarter, or by 0.04 × 10²¹ V/m² where it is small."]}, "run_times": {"this_property": ["r²SCAN single point with electric field gradients (4 atoms, 5,776 k-points): 15 s on 16 vCPUs (AMD EPYC).", "r²SCAN single point with electric field gradients (4 atoms, 2,352 k-points): 25 s on 4 vCPUs (AMD EPYC).", "Together these used 5.7 vCPU-minutes."]}}